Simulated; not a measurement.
{"formula": "AgZn3InS5", "space_group": "P1", "property": "surface energy and band edges", "of": {"face": "(0 1 1)", "terminations": ["InS, with AgS at 0.44 Å beneath it as cut", "ZnS, with ZnS at 0.30 Å and ZnS at 1.17 Å beneath it as cut"]}, "method": {"name": "r²SCAN on a slab", "program": "dft"}, "notes": ["The cut breaks 4.5 Zn–S (2.33 to 2.36 Å), 3.0 Ag–S (2.53 to 2.54 Å) and 1.5 In–S (2.51 Å) bonds per nm², for the two new faces together.", "The slab's two sides differ, so its energy and stress are their means, and any pair of numbers is in the order of the terminations.", "The slab is bare and stoichiometric. A learned potential (PET-OMat) chose its cut.", "The remaining notes are on the crystal's structure and ground state.", "r²SCAN puts Cu's and Ag's filled d levels too high, so such a compound's gap is typically 0.6 to 1.1 eV too narrow, and can close."], "caution": "Some of these results are doubtful; see the notes after them.", "structure": {"cell": {"a": 6.433, "b": 6.788, "c": 10.397, "alpha": 70.84, "beta": 89.95, "gamma": 89.91}, "sites": [["Ag", "1a", 0, 0, 0], ["Ag", "1a", 0.498, 0.5224, 0.6046], ["Zn", "1a", 0.0013, 0.1942, 0.5921], ["Zn", "1a", 0.4951, 0.9396, 0.7926], ["Zn", "1a", 0.4966, 0.3366, 0.0077], ["Zn", "1a", 0.496, 0.1272, 0.4069], ["Zn", "1a", 0.9893, 0.3921, 0.2111], ["Zn", "1a", 0.9945, 0.8012, 0.4052], ["In", "1a", 0.4966, 0.7371, 0.1987], ["In", "1a", 0.9962, 0.603, 0.803], ["S", "1a", 0.3585, 0.8151, 0.3969], ["S", "1a", 0.3602, 0.1768, 0.5982], ["S", "1a", 0.3605, 0.3867, 0.2072], ["S", "1a", 0.3802, 0.6019, 0.8181], ["S", "1a", 0.3932, 0.0177, 0.9891], ["S", "1a", 0.8579, 0.9498, 0.785], ["S", "1a", 0.8591, 0.3456, 0.0143], ["S", "1a", 0.8622, 0.1266, 0.4004], ["S", "1a", 0.8807, 0.7168, 0.2165], ["S", "1a", 0.8926, 0.5239, 0.596]], "relaxed_in": "r²SCAN", "starting_structure": "a calculated one from the Materials Project", "slab": {"atoms": 60, "thickness_A": 19.3, "surface_cell": {"a": 6.43, "b": 10.39, "gamma": 90.0}}}, "values": {"mean_surface_energy_J_per_m2": null, "ionisation_energy_eV": null, "electron_affinity_eV": null}, "ground_state": {"method": "r²SCAN", "program": "dft", "energy_above_hull_meV_per_atom": 15, "magnetic_order": "none"}, "notes_on_the_results": {"notes": ["As cut, the slab has an electric field inside, from a polar cut or from charge that passes between its sides, and it wasn't relaxed. Another termination of this face needn't have one. Such a field tilts a slab's levels, and makes its energy depend on its thickness. So its figures are unreliable, and none is given as a value."], "on_the_method": {"known_error": "None applies, since it gives no value."}}, "run_times": {"this_property": ["The learned potential PET-OMat, first guess at the structure, which DFT may not use (20 atoms): 9 s on 4 vCPUs (Intel Xeon).", "The learned potential PET-OMat, screening and relaxations of candidate slabs, 6 runs (at most 128 atoms): from 60 s (1 face) to 9.8 min (19 faces) on 16 vCPUs, summing to 18 min.", "r²SCAN single point, 27 runs: from 15 s (20 atoms, 36 k-points) to 9.8 min (100 atoms, 36 k-points, cell with vacuum) on 16 vCPUs (AMD EPYC), summing to 66 min.", "r²SCAN single point, 2 runs (20 atoms, 32 k-points): 22 to 39 s each on 4 vCPUs (Intel Xeon 6975P-C).", "r²SCAN single point, 2 runs (180 atoms, 18 k-points, cell with vacuum): 8.4 to 10 min each on 32 vCPUs (AMD EPYC).", "r²SCAN relaxation in a fixed cell, 2 runs (3 k-points, cell with vacuum, 5 steps): 61 s (80 atoms) and 98 s (120 atoms) on 16 vCPUs (AMD EPYC).", "r²SCAN single point with band energies (120 atoms, 8 k-points, bands at 11 k-points, cell with vacuum): 5.3 min on 16 vCPUs (AMD EPYC).", "r²SCAN single point with band energies, 2 runs (20 atoms, bands at 1 k-point): 22 s (18 k-points) and 26 s (24 k-points) on 4 vCPUs (AMD EPYC).", "HSE06 single point (20 atoms, 24 k-points): 32 s on 32 vCPUs (Intel Xeon).", "HSE06 single point (80 atoms, 2 k-points, cell with vacuum): 33 min on 16 vCPUs (AMD EPYC).", "Together these used 44 vCPU-hours.", "These runs were for 11 cuts of its faces together."]}}